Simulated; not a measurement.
{"material": "HfSi₂ on ZnTe(001)", "family": "semiconductors under one contact", "design": {"semiconductor": "ZnTe", "face": "(001)", "contact": "HfSi2"}, "name": "HfSi₂ on ZnTe(001)", "semiconductor": "ZnTe", "semiconductor_face": "(001)", "contact": "HfSi2", "contact_structure": "C49", "contact_space_group": "Cmcm", "spin": "none, so any magnetic order is left out", "terminating_element": null, "segregated_element": null, "method": "Periodic cells of alternating semiconductor and contact, each with two interfaces and its own orientation of the contact, which takes the strain. The learned potential PET-MAD chose each cell's endings and arrangement. Our DFT code then relaxed all but the semiconductor's middle in r²SCAN (PAW, 480 eV). A barrier joins r²SCAN's Fermi level to the bulk's HSE06 band edges through the electrostatic potential in that middle, with spin–orbit coupling in the valence edge. It and the interface energy are means of the cell's two interfaces. The interface energy is against the bulk semiconductor and the strained contact, whose strain energy is the learned potential's, at the chemical potentials given, which are in the middle of any range that is left free, and against the pure element for any added atoms. That with no reservoir has each cell at the potentials that favour it least, of those that the two crystals allow. A relaxation has settled once its forces are under 0.12 eV/Å and the next step promises under 0.03 eV, or once they are under 0.35 eV/Å and two steps have gained under 0.03 eV.", "check_against_measurements": {"summary": "The calculated electron barriers were compared with 84 published values, for cleanly laid metals and a few silicides on 16 semiconductors, and their difference between two semiconductors under one contact was 0.42 eV off (root mean square), or 0.38 eV without two partly finished cases. Diamond, SiC, GaN and ZnO were then set aside, as their barriers had been 0.6 to 1.2 eV off in separate checks of changing the contact, and on the other eleven it was 0.30 eV off, against 0.58 eV for predicting none, with barriers that were 0.16 eV too low on average, and nearly 0.4 eV on ZnS, ZnTe and CdTe. The difference between two contacts on one III–V crystal was worse than predicting none, and so was that between two nitrides or other such compounds on Si or Ge. On Ge, counting a later comparison, six of the seven contacts that were calculated under 0.35 eV measure 0.49 to 0.60. The ordered alloys, InAs, GaSb, AlSb, AlP, BP, BAs, BeTe, CdSe, the polar faces of CdS, compound contacts on any of these but Si and Ge, hole barriers, interface energies and the effect of changing the face are unchecked.", "properties": {"electron barrier": {"bar": "missed, with an error in a change of 0.42 eV, against a bar of 0.40 and 1.50 for predicting no change, once two partly finished cases are counted", "least_change_taken_as_resolved": "0.45 eV"}}, "failed": {"a barrier's change between two contacts on one III–V crystal": "an error in a change of 0.22 eV, against a bar of 0.40 and 0.17 for predicting no change", "a barrier's change between two nitrides or other such compounds on Si or Ge": "an error in a change of 0.36 eV, against a bar of 0.40 and 0.26 for predicting no change"}}, "notes": ["with one cell, the barrier is that of the arrangement found, and another search could give a different one", "every interface is clean and at 0 K; the search lets the outer 3 to 4 Å of each crystal mix, which for a reactive metal can take up most or all of the contact, as that may be only 11 Å thick", "the search is short and can miss the lowest arrangement, and the barriers have no image lowering or band bending", "the k-mesh is shifted to leave out the zone's centre, so states at a band's very edge aren't sampled; a negative barrier means that the Fermi level lies in the band, and its size is rough", "VASP supplied the band edges' small steps from the k-mesh to the true extrema, and the spin–orbit shift"], "caution": "Some of these results are doubtful; see the notes after them.", "electron_barrier_eV": 1.14, "hole_barrier_eV": 0.82, "hse06_band_gap_eV": 1.96, "interface_energy_J_per_m2": 0.4, "interface_energy_with_no_reservoir_J_per_m2": 1.26, "values_are": "means over the cells", "cells_without_a_result": 0, "barrier_standard_error_eV": 0.42, "barrier_standard_error_is": "from the difference between a cell's two interfaces", "chemical_potentials_against_the_elements_eV": {"Zn": -0.57, "Te": -0.57, "Hf": -0.84, "Si": -0.42}, "cells": [{"contact_face": "(010)", "contact_strains_percent": [6.2, 5.8], "area_angstrom2": 74.8, "formula": "Hf25Si39Te37Zn31", "electron_barrier_eV": 1.14, "hole_barrier_eV": 0.82, "interface_energy_J_per_m2": 0.4, "rough_electron_barriers_at_the_semiconductors_upper_and_lower_faces_from_the_field_in_its_middle_eV": [0.73, 1.56], "k_mesh": [4, 4, 1], "largest_force_eV_per_angstrom": 0.064, "relaxation_settled": true, "thickest_mixed_layer_angstrom": 0.0, "contact_atoms": 64, "contact_atoms_over_3.6_angstrom_from_the_semiconductors": 50, "structure_from_the_learned_potential": {"lattice_angstrom": [[8.647, 0.0, 0.0], [0.0, 8.647, 0.0], [-3.061, 0.865, 42.498]], "species": ["Si", "Si", "Si", "Si", "Si", "Si", "Si", "Si", "Si", "Si", "Hf", "Hf", "Hf", "Hf", "Hf", "Te", "Te", "Te", "Te", "Te", "Zn", "Zn", "Zn", "Te", "Te", "Te", "Te", "Zn", "Zn", "Zn", "Zn", "Te", "Te", "Te", "Te", "Zn", "Zn", "Zn", "Zn", "Te", "Te", "Te", "Te", "Zn", "Zn", "Zn", "Zn", "Te", "Te", "Te", "Te", "Zn", "Zn", "Zn", "Zn", "Te", "Te", "Te", "Te", "Zn", "Zn", "Zn", "Zn", "Te", "Te", "Te", "Te", "Zn", "Zn", "Zn", "Zn", "Te", "Te", "Te", "Te", "Zn", "Zn", "Zn", "Zn", "Te", "Te", "Te", "Te", "Hf", "Hf", "Hf", "Hf", "Hf", "Si", "Si", "Si", "Si", "Si", "Si", "Si", "Si", "Si", "Hf", "Hf", "Hf", "Hf", "Hf", "Si", "Si", "Si", "Si", "Si", "Si", "Si", "Si", "Si", "Si", "Hf", "Hf", "Hf", "Hf", "Hf", "Si", "Si", "Si", "Si", "Si", "Si", "Si", "Si", "Si", "Si", "Hf", "Hf", "Hf", "Hf", "Hf"], "cartesian_positions_angstrom": [[0.473, 6.471, -16.994], [2.206, 3.01, -16.993], [3.925, 8.199, -16.989], [3.074, 5.615, -16.988], [4.804, 2.16, -16.987], [5.667, 4.74, -16.985], [6.531, 7.338, -16.986], [7.397, 1.295, -16.978], [1.346, 0.428, -16.971], [8.257, 3.875, -16.963], [1.365, 4.744, -14.991], [8.248, 8.195, -14.986], [3.099, 1.298, -14.98], [4.801, 6.47, -14.981], [6.5, 3.008, -14.962], [5.651, 0.417, -13.711], [2.179, 7.305, -13.701], [7.406, 5.632, -13.702], [3.943, 3.876, -13.665], [0.516, 2.149, -13.618], [1.139, 6.678, -11.17], [1.613, 2.255, -11.141], [7.288, 6.338, -10.798], [6.612, 0.082, -10.048], [6.491, 4.03, -10.032], [2.109, 4.464, -9.93], [2.177, 0.102, -9.852], [4.431, 4.328, -8.446], [4.526, 8.646, -8.445], [8.534, 4.305, -8.398], [8.594, 0.042, -8.34], [4.325, 6.488, -6.906], [4.326, 2.16, -6.894], [-0.002, 6.482, -6.868], [0.002, 2.186, -6.823], [6.486, 2.162, -5.35], [6.486, 6.486, -5.35], [2.162, 2.162, -5.35], [2.162, 6.486, -5.35], [6.486, 4.324, -3.822], [6.486, 8.647, -3.822], [2.162, 4.324, -3.822], [2.162, 8.647, -3.822], [0.0, 0.0, -2.293], [0.0, 4.324, -2.293], [4.324, 0.0, -2.293], [4.324, 4.324, -2.293], [0.0, 2.162, -0.764], [0.0, 6.486, -0.764], [4.324, 2.162, -0.764], [4.324, 6.486, -0.764], [2.162, 6.486, 0.764], [2.162, 2.162, 0.764], [6.486, 6.486, 0.764], [6.486, 2.162, 0.764], [2.162, 8.647, 2.293], [2.162, 4.324, 2.293], [6.486, 8.647, 2.293], [6.486, 4.324, 2.293], [4.324, 4.324, 3.822], [4.324, 0.0, 3.822], [8.647, 4.324, 3.822], [8.647, 0.0, 3.822], [4.324, 6.486, 5.35], [4.324, 2.162, 5.35], [8.647, 6.486, 5.35], [8.647, 2.162, 5.35], [6.465, 2.177, 6.89], [6.475, 6.51, 6.838], [2.182, 2.144, 6.89], [2.173, 6.455, 6.837], [2.082, 8.573, 8.391], [6.554, 4.392, 8.397], [2.329, 4.343, 8.413], [6.311, 8.624, 8.412], [8.5, 8.596, 9.818], [0.133, 4.379, 9.821], [4.151, 8.526, 10.002], [4.476, 4.466, 10.008], [0.029, 2.161, 11.151], [8.642, 6.487, 11.378], [4.37, 2.154, 11.385], [4.322, 6.467, 12.098], [1.657, 7.236, 13.72], [6.989, 5.706, 13.722], [3.416, 3.749, 13.726], [5.232, 0.544, 13.733], [8.648, 2.15, 13.861], [2.58, 1.144, 14.256], [6.071, 3.156, 14.26], [7.751, 8.246, 14.29], [0.9, 4.699, 14.289], [5.954, 7.315, 15.631], [2.697, 5.629, 15.632], [4.325, 2.152, 15.741], [0.872, 0.394, 15.844], [7.778, 3.91, 15.846], [3.466, 8.2, 16.497], [5.186, 4.747, 16.498], [8.649, 6.474, 16.506], [6.903, 1.284, 16.526], [1.748, 3.014, 16.526], [1.735, 7.329, 18.534], [5.182, 0.409, 18.538], [3.463, 3.882, 18.538], [8.646, 2.146, 18.545], [6.912, 5.611, 18.535], [4.329, 6.478, 18.56], [7.783, 8.204, 18.567], [6.047, 3.03, 18.564], [2.609, 1.276, 18.563], [0.873, 4.75, 18.566], [2.601, 5.606, 20.613], [6.059, 7.336, 20.615], [4.33, 2.147, 20.613], [0.874, 0.416, 20.606], [7.786, 3.88, 20.607], [3.466, 8.2, 21.284], [6.923, 1.284, 21.284], [5.194, 4.742, 21.284], [1.736, 3.012, 21.281], [0.006, 6.473, 21.283], [1.737, 7.34, 22.786], [5.194, 0.42, 22.789], [3.466, 3.877, 22.786], [0.008, 2.152, 22.784], [6.926, 5.608, 22.787], [2.601, 1.287, 23.456], [6.059, 3.015, 23.454], [4.33, 6.467, 23.454], [0.874, 4.746, 23.448], [7.789, 8.208, 23.449]]}, "structure_relaxed_in_r2scan": {"lattice_angstrom": [[8.647, 0.0, 0.0], [0.0, 8.647, 0.0], [-3.064, 0.873, 42.565]], "species": ["Si", "Si", "Si", "Si", "Si", "Si", "Si", "Si", "Si", "Si", "Hf", "Hf", "Hf", "Hf", "Hf", "Te", "Te", "Te", "Te", "Te", "Zn", "Zn", "Zn", "Te", "Te", "Te", "Te", "Zn", "Zn", "Zn", "Zn", "Te", "Te", "Te", "Te", "Zn", "Zn", "Zn", "Zn", "Te", "Te", "Te", "Te", "Zn", "Zn", "Zn", "Zn", "Te", "Te", "Te", "Te", "Zn", "Zn", "Zn", "Zn", "Te", "Te", "Te", "Te", "Zn", "Zn", "Zn", "Zn", "Te", "Te", "Te", "Te", "Zn", "Zn", "Zn", "Zn", "Te", "Te", "Te", "Te", "Zn", "Zn", "Zn", "Zn", "Te", "Te", "Te", "Te", "Hf", "Hf", "Hf", "Hf", "Hf", "Si", "Si", "Si", "Si", "Si", "Si", "Si", "Si", "Si", "Hf", "Hf", "Hf", "Hf", "Hf", "Si", "Si", "Si", "Si", "Si", "Si", "Si", "Si", "Si", "Si", "Hf", "Hf", "Hf", "Hf", "Hf", "Si", "Si", "Si", "Si", "Si", "Si", "Si", "Si", "Si", "Si", "Hf", "Hf", "Hf", "Hf", "Hf"], "cartesian_positions_angstrom": [[0.47, 6.462, -16.989], [2.206, 3.005, -16.986], [3.921, 8.19, -16.989], [3.068, 5.603, -16.991], [4.8, 2.154, -16.998], [5.667, 4.737, -16.99], [6.527, 7.332, -16.993], [7.398, 1.283, -16.974], [1.341, 0.418, -16.97], [8.251, 3.868, -16.966], [1.358, 4.737, -14.99], [8.239, 8.184, -14.985], [3.104, 1.293, -14.988], [4.803, 6.461, -14.99], [6.483, 3.004, -14.979], [5.644, 0.417, -13.696], [2.174, 7.285, -13.69], [7.383, 5.626, -13.69], [3.941, 3.869, -13.654], [0.527, 2.14, -13.612], [1.204, 6.676, -11.18], [1.566, 2.245, -11.138], [7.317, 6.37, -10.87], [6.597, 0.086, -10.034], [6.509, 4.058, -10.033], [2.109, 4.457, -9.933], [2.173, 0.1, -9.832], [4.454, 4.335, -8.456], [4.536, 8.643, -8.434], [8.536, 4.308, -8.394], [8.575, 0.038, -8.335], [4.325, 6.485, -6.901], [4.328, 2.166, -6.89], [-0.002, 6.483, -6.86], [0.002, 2.185, -6.821], [6.486, 2.162, -5.35], [6.486, 6.486, -5.35], [2.162, 2.162, -5.35], [2.162, 6.486, -5.35], [6.486, 4.324, -3.822], [6.486, 8.647, -3.822], [2.162, 4.324, -3.822], [2.162, 8.647, -3.822], [0.0, 0.0, -2.293], [0.0, 4.324, -2.293], [4.324, 0.0, -2.293], [4.324, 4.324, -2.293], [0.0, 2.162, -0.764], [0.0, 6.486, -0.764], [4.324, 2.162, -0.764], [4.324, 6.486, -0.764], [2.162, 6.486, 0.764], [2.162, 2.162, 0.764], [6.486, 6.486, 0.764], [6.486, 2.162, 0.764], [2.162, 8.647, 2.293], [2.162, 4.324, 2.293], [6.486, 8.647, 2.293], [6.486, 4.324, 2.293], [4.324, 4.324, 3.822], [4.324, 0.0, 3.822], [8.647, 4.324, 3.822], [8.647, 0.0, 3.822], [4.324, 6.486, 5.35], [4.324, 2.162, 5.35], [8.647, 6.486, 5.35], [8.647, 2.162, 5.35], [6.464, 2.179, 6.895], [6.476, 6.509, 6.84], [2.183, 2.143, 6.894], [2.173, 6.457, 6.837], [2.078, 8.573, 8.39], [6.559, 4.394, 8.397], [2.324, 4.347, 8.406], [6.321, 8.623, 8.407], [8.499, 8.597, 9.836], [0.142, 4.38, 9.831], [4.16, 8.546, 9.985], [4.473, 4.443, 9.995], [0.042, 2.164, 11.158], [8.647, 6.485, 11.394], [4.353, 2.157, 11.355], [4.323, 6.472, 12.062], [1.684, 7.264, 13.7], [6.967, 5.689, 13.699], [3.399, 3.705, 13.724], [5.254, 0.605, 13.726], [8.644, 2.153, 13.881], [2.59, 1.142, 14.277], [6.062, 3.166, 14.277], [7.742, 8.25, 14.292], [0.908, 4.706, 14.293], [5.92, 7.294, 15.591], [2.731, 5.66, 15.591], [4.326, 2.155, 15.798], [0.862, 0.387, 15.847], [7.79, 3.92, 15.849], [3.457, 8.214, 16.53], [5.195, 4.742, 16.53], [8.651, 6.476, 16.503], [6.892, 1.288, 16.52], [1.76, 3.017, 16.519], [1.734, 7.324, 18.547], [5.198, 0.416, 18.545], [3.454, 3.885, 18.545], [8.649, 2.151, 18.557], [6.918, 5.626, 18.547], [4.33, 6.48, 18.564], [7.786, 8.201, 18.568], [6.047, 3.041, 18.566], [2.61, 1.271, 18.568], [0.871, 4.756, 18.568], [2.597, 5.605, 20.624], [6.063, 7.347, 20.625], [4.331, 2.154, 20.618], [0.863, 0.417, 20.611], [7.79, 3.886, 20.61], [3.462, 8.206, 21.283], [6.922, 1.293, 21.283], [5.196, 4.748, 21.28], [1.736, 3.012, 21.286], [0.006, 6.475, 21.285], [1.735, 7.343, 22.829], [5.191, 0.427, 22.83], [3.467, 3.882, 22.83], [0.003, 2.15, 22.83], [6.92, 5.609, 22.829], [2.6, 1.291, 23.505], [6.057, 3.016, 23.507], [4.33, 6.475, 23.504], [0.865, 4.744, 23.495], [7.784, 8.208, 23.503]]}}], "notes_on_the_results": {"notes": ["in cell 1 the two interfaces together are rich in the semiconductor's anions, as the search could choose among a face's endings and add atoms; a real contact with fewer to draw on could have another barrier", "the search could add or remove atoms at the chemical potentials given, as if from a reservoir, and the interface energy includes what that gained; had the two crystals been their only source, with pure elements left over, the same cells would give 1.26 J/m², or less if those elements reacted in turn", "the calculated gap is 0.2 to 0.4 eV narrower than the measured one"]}, "run_times": ["structure search with the learned potential PET-MAD, 2 runs (132 to 167 atoms): 851 to 1,285 s each on 16 vCPUs (AMD EPYC).", "r²SCAN relaxation in our DFT code (132 atoms): 161 s on 16 vCPUs (AMD EPYC).", "r²SCAN single point in our DFT code (132 atoms): 1,661 s on 16 vCPUs (AMD EPYC)."]}